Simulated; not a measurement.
{"material": "amorphous C₄₉N₂₈Si₂₃ at 2.348 g/cm³", "nominal_atomic_percent": {"C": 49.0, "N": 28.0, "Si": 23.0}, "how_its_cells_were_made": "Learned potentials (NEPs) cooled 6 melts of about 100 atoms (starting temperature 3800 to 4900 K) at 8.9 to 170 K/ps, at the stated density. Of several coolings of each, the amorphous one of lowest energy was annealed by the learned potential PET-MAD. The amorphous ones were 5 from NEP89. VASP, in r²SCAN+rVV10 without spin, then relaxed each glass's atoms at 0 K. Springs hindered gas molecules from forming while it was hot. The density is an input. So fast a quench leaves far more dangling bonds than a real film has, and the composition may really crystallise or unmix.", "caution": "Some of these results are doubtful; see the notes after them.", "remarks": ["Some of these results are doubtful; see the notes after them."], "cell": "Number 5 of 5. One cell's values scatter about the glass's.", "atoms_in_the_cell": {"C": 49, "N": 28, "Si": 23}, "structure": {"method": "A learned potential's quench, last relaxed in r²SCAN+rVV10 by our DFT code.", "cubic_cell_side_angstrom": 10.478, "positions_angstrom": {"C": [[10.19, 7.38, 6.24], [4.21, 0.94, 7.0], [5.34, 5.86, 1.66], [7.37, 5.63, 4.32], [10.19, 8.71, 1.34], [8.2, 5.03, 0.61], [2.97, 7.54, 3.26], [5.4, 9.69, 3.61], [4.76, 4.74, 2.29], [4.01, 1.38, 3.57], [2.85, 2.65, 9.33], [7.94, 6.14, 10.24], [5.12, 0.56, 3.17], [0.38, 6.83, 2.56], [8.86, 7.1, 6.42], [9.79, 4.29, 2.68], [6.02, 1.08, 2.18], [4.92, 4.52, 6.28], [6.97, 2.56, 0.5], [5.99, 2.39, 1.64], [1.26, 5.83, 2.96], [7.87, 3.58, 0.21], [7.85, 8.11, 5.98], [8.82, 3.55, 3.54], [3.55, 5.01, 3.02], [0.72, 8.18, 2.25], [2.67, 6.15, 3.13], [3.02, 3.75, 3.39], [7.88, 8.66, 9.99], [9.68, 6.51, 1.87], [4.8, 2.07, 6.69], [0.81, 10.41, 10.07], [9.95, 9.97, 0.54], [2.12, 7.48, 10.44], [5.88, 6.26, 8.68], [4.02, 2.71, 3.12], [2.69, 9.51, 2.09], [8.07, 4.59, 3.93], [8.35, 7.5, 0.11], [9.17, 5.23, 1.72], [9.3, 7.64, 1.14], [0.72, 4.51, 3.09], [5.51, 3.16, 6.45], [9.05, 3.09, 9.94], [8.31, 9.95, 0.11], [2.03, 8.49, 2.72], [5.05, 3.31, 2.28], [7.29, 9.05, 6.82], [1.65, 3.51, 3.53]], "N": [[7.53, 1.43, 8.04], [5.43, 7.53, 8.22], [0.18, 2.26, 7.75], [3.15, 10.26, 1.32], [9.58, 10.34, 6.89], [10.24, 5.35, 8.14], [5.62, 6.91, 1.27], [3.63, 8.78, 5.95], [3.14, 3.53, 8.47], [1.67, 2.63, 10.11], [3.3, 9.25, 8.64], [6.67, 9.2, 3.32], [7.36, 6.15, 8.9], [5.16, 5.25, 8.82], [0.79, 8.2, 8.22], [9.68, 2.07, 10.46], [3.49, 1.43, 9.77], [2.9, 0.9, 4.33], [0.05, 1.54, 4.8], [1.08, 1.29, 2.06], [5.85, 10.26, 9.26], [2.75, 6.4, 7.54], [5.46, 7.17, 4.71], [8.33, 4.0, 7.22], [7.87, 1.58, 5.56], [8.78, 0.83, 2.77], [1.47, 10.37, 6.47], [2.4, 6.4, 0.25]], "Si": [[0.51, 1.62, 9.33], [1.76, 8.97, 9.37], [2.16, 1.1, 0.55], [7.27, 2.7, 6.82], [4.27, 8.3, 4.41], [8.52, 5.7, 7.61], [9.96, 1.03, 1.54], [3.75, 7.92, 7.55], [7.09, 7.63, 4.27], [3.82, 4.91, 7.79], [8.91, 1.84, 4.22], [0.91, 6.58, 7.57], [4.26, 0.25, 8.75], [5.69, 5.53, 5.08], [9.75, 3.68, 8.18], [0.23, 1.08, 6.44], [7.46, 10.36, 2.1], [7.95, 0.29, 6.75], [6.63, 8.79, 8.62], [1.4, 1.71, 3.72], [3.08, 10.46, 5.9], [7.17, 0.91, 9.69], [0.27, 9.09, 6.82]]}}, "density": {"method": "It's an input.", "g_per_cm3": 2.35}, "pressure": {"method": "The static pressure at that density, in r²SCAN+rVV10 by our DFT code.", "known_error": "It was within 1.5 GPa of VASP's in 19 films. It depends on the quench, and isn't a prediction of a deposited film's stress.", "gpa": -6.1}, "thermal_conductivity": {"method": "Calculated by the harmonic theory of Allen and Feldman, in r²SCAN+rVV10 without spin, by our plane-wave PAW DFT code. That relaxed the cell's atoms again at its volume, to 0.003 eV/Å, and found its force constants by perturbation theory, at 500 eV and the k-point (¼, ¼, ¼). They were interpolated to 4×4×4 wavevectors. The long-ranged forces of the Born charges are left out in this cell, and the levels there are smeared by 0.05 eV. A mode's diffusivity sums its couplings to the others by the heat flux, and we gave that sum's delta function a Gaussian's standard deviation of 2 meV, which is four spacings of the lower half of the modes. The modes have Bose–Einstein statistics, and the structure is frozen at every temperature. Anharmonicity, the long free paths of sound waves, any electrons' heat and a film's interfaces are left out.", "known_error": "It failed its check, and can read far too low. For 17 films of silicon nitride, silicon and carbon at room temperature, it gave a median 0.7 of the measured value, and 0.4 to 1.0 for eight in ten. It told them apart no better than one constant does. Hydrogenated silicon came out at a third of the measured value, and a bulk diamond-like carbon at under a tenth. Three carbon films read 0.8 to 1.5 at room temperature, and 0.4 to 0.9 at 100 K.", "cautions": ["Some of these results are doubtful; see the notes after them."], "at_300_k_w_per_m_k": 1.12, "along_x_y_and_z_at_300_k_w_per_m_k": [1.19, 1.43, 0.751], "by_temperature_w_per_m_k": {"100 K": 0.425, "150 K": 0.678, "200 K": 0.873, "250 K": 1.02, "300 K": 1.12, "400 K": 1.26, "500 K": 1.35, "600 K": 1.4}, "notes_on_the_results": {"cautions": ["In this cell, halving or doubling the Gaussian changes the value at 100 K by 13%.", "Its response to a field was very uneven, or off by over 10% by the program's estimate, so it was run again without the field."]}}, "notes_on_the_results": {"caution": ["Some or all of this glass's cells have partly unmixed, into domains about as wide as a cell. So the values can depend on the cell's size, and needn't be a uniform glass's."], "remarks": ["1 of the 6 melts ended with crystallites or stacked layers, and is left out."]}, "run_times": ["r²SCAN+rVV10 relaxation, perturbation theory with a field and Allen–Feldman sums in our DFT code (100 atoms): 596 s on 16 vCPUs (AMD EPYC).", "r²SCAN+rVV10 relaxation, perturbation theory and Allen–Feldman sums in our DFT code (100 atoms): 503 s on 16 vCPUs (AMD EPYC)."]}